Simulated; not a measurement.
{"formula": "Bi2O2Se", "space_group": "C2/c", "property": "Seebeck coefficient against doping and temperature", "of": {"carriers": "electrons"}, "method": {"name": "Boltzmann equation at a constant relaxation time, on r²SCAN's bands with spin–orbit coupling and without rVV10", "program": "The DFT code and BoltzTraP2 26.3.1"}, "notes": ["BoltzTraP2 interpolated the bands from 586 k-points that symmetry leaves distinct, and misses further points near the edges by about 1 meV.", "Each mass is that of one parabolic band with as many electrons and the same conductivity or Seebeck coefficient. Those are of the electrons alone, and count the undoped crystal's own among them.", "The values without an axis are for grains of all orientations side by side. In so low a symmetry the axes are the conductivity's principal ones, which are found anew at each doping and temperature.", "While one sign of carrier conducts, the coefficient depends on how the relaxation time changes with energy, and not on its length. The second set of values has scattering in proportion to the density of states, which in doped crystals missed measurements by more, nearly always falling short, and sometimes had the wrong sign.", "The highest power factor is sought among the dopings of 10¹⁷ to 10²¹ per cm³ that give the coefficient the carriers' own sign, and leave the Fermi level within 0.5 eV of the gap.", "Doping only moves the Fermi level in the static crystal's bands, which is crude at 10²¹ per cm³. Phonon drag and polarons are left out, and whether the crystal can be so doped or so heated isn't calculated.", "The remaining notes are on the crystal's structure and ground state.", "Without spin–orbit coupling, the gap in r²SCAN+rVV10 of a compound of Pb, Bi or Po can be far wider than the real one, as it is in PbTe and Bi₂Te₃.", "With spin–orbit coupling a gap in r²SCAN+rVV10 is usually too narrow, so it needn't be nearer the real one than the gap without."], "caution": "Some of these results are doubtful; see the notes after them.", "values": {"net_doping_per_cm3": [1e+18, 1e+19, 1e+20, 1e+21], "seebeck_coefficient_microvolt_per_K": {"300 K": [-438, -245, -87, -22], "600 K": [-529, -333, -153, -46], "900 K": [-563, -389, -202, -71]}, "seebeck_coefficient_with_scattering_by_density_of_states_microvolt_per_K": {"300 K": [-386, -197, -53, 30], "600 K": [-473, -278, -100, 25], "900 K": [-518, -326, -138, 12]}, "seebeck_coefficient_by_axis_microvolt_per_K": {"best conducting": {"300 K": [-436, -242, -86, -24], "600 K": [-528, -331, -152, -47], "900 K": [-562, -389, -202, -71]}, "second": {"300 K": [-435, -242, -83, -27], "600 K": [-523, -327, -145, -52], "900 K": [-559, -382, -195, -78]}, "third": {"300 K": [-450, -257, -97, -13], "600 K": [-545, -348, -165, -36], "900 K": [-575, -401, -211, -64]}}, "conductivity_over_relaxation_time_1e18_per_ohm_m_s": {"300 K": [0.076, 0.76, 7.1, 41], "600 K": [0.07, 0.7, 6.6, 39], "900 K": [0.067, 0.62, 5.8, 36]}, "conductivity_over_relaxation_time_by_axis_1e18_per_ohm_m_s": {"best conducting": {"300 K": [0.12, 1.2, 11, 68], "600 K": [0.11, 1.1, 10, 64], "900 K": [0.11, 0.99, 9.3, 57]}, "second": {"300 K": [0.069, 0.68, 6.2, 30], "600 K": [0.062, 0.61, 5.6, 29], "900 K": [0.056, 0.52, 4.8, 28]}, "third": {"300 K": [0.036, 0.36, 3.8, 27], "600 K": [0.037, 0.37, 3.7, 24], "900 K": [0.037, 0.35, 3.4, 22]}}, "undoped_seebeck_coefficient_microvolt_per_K": {"600 K": -566, "900 K": -398}, "undoped_seebeck_coefficient_with_scattering_by_density_of_states_microvolt_per_K": {"600 K": -932, "900 K": -624}, "undoped_seebeck_coefficient_by_axis_microvolt_per_K": {"best conducting": {"600 K": -541, "900 K": -376}, "second": {"600 K": -653, "900 K": -436}, "third": {"600 K": -510, "900 K": -403}}, "undoped_conductivity_over_relaxation_time_1e18_per_ohm_m_s": {"600 K": 0.00028, "900 K": 0.018}, "undoped_conductivity_over_relaxation_time_by_axis_1e18_per_ohm_m_s": {"best conducting": {"600 K": 0.00044, "900 K": 0.029}, "second": {"600 K": 0.00023, "900 K": 0.015}, "third": {"600 K": 0.00015, "900 K": 0.01}}, "undoped_carriers_of_each_sign_per_cm3": {"600 K": 3100000000000000.0, "900 K": 2.3e+17}, "fermi_level_above_the_conduction_band_bottom_eV": {"300 K": [-0.07, 0.0, 0.11, 0.41], "600 K": [-0.19, -0.07, 0.09, 0.39], "900 K": [-0.34, -0.16, 0.04, 0.36]}, "conductivity_mass_in_electron_masses": {"300 K": [0.37, 0.37, 0.4, 0.68], "600 K": [0.4, 0.4, 0.43, 0.72], "900 K": [0.45, 0.45, 0.48, 0.79]}, "seebeck_mass_in_electron_masses": {"300 K": [0.65, 0.65, 0.66, 0.74], "600 K": [0.66, 0.66, 0.67, 0.78], "900 K": [0.69, 0.69, 0.7, 0.82]}, "highest_power_factor_over_relaxation_time_1e10_W_per_m_K2_s": {"300 K": 5.9, "600 K": 15, "900 K": 26}, "doping_at_that_power_factor_per_cm3": {"300 K": 4e+19, "600 K": 1e+20, "900 K": 2e+20}, "seebeck_coefficient_at_that_power_factor_microvolt_per_K": {"300 K": -136, "600 K": -142, "900 K": -151}, "gap_of_these_bands_eV": 1.12}, "structure": {"cell": {"a": 9.985, "b": 6.789, "c": 6.963, "beta": 123.51}, "sites": [["Bi", "8f", 0.1355, 0.1845, 0.1679], ["O", "8f", 0.1146, 0.0965, 0.4808], ["Se", "4e", 0, 0.576, 0.25]], "relaxed_in": "r²SCAN+rVV10", "starting_structure": "a calculated one from the Alexandria database"}, "ground_state": {"method": "r²SCAN+rVV10", "program": "dft", "energy_above_hull_meV_per_atom": 127, "magnetic_order": "none"}, "notes_on_the_results": {"notes": ["The undoped crystal's own electrons and holes change the coefficient by 10 μV/K or more up to 10¹⁸ per cm³ at 900 K, and the second set's often at heavier doping and lower temperature too. Those values hang on the gap, and on giving electrons and holes the same relaxation time. r²SCAN usually makes a gap too narrow. HSE06 gives these bands a gap of 1.41 eV.", "The bands have a gap of 1.12 eV, against a gap of 1.30 eV without spin–orbit coupling.", "Within 0.3 eV of their bottom, the conduction bands have minima at a point near k = (0.55, 0, 0.18) (2 valleys). Here k is in the reciprocal axes of the conventional cell. Valleys with a barrier of under 15 meV between them count as one.", "The undoped values hang on the gap, and the coefficient above all on the assumption that electrons and holes have the same relaxation time. At 600 K they hold only for a perfect crystal, since a real one's defects can outnumber so few carriers. At 600 K the coefficient can be tens of μV/K off, since the sums count no state over 18 kT from the Fermi level. At 300 K the gap is too wide for the sums to give them.", "The remaining notes are on the crystal's structure and ground state.", "The crystal lies 127 meV per atom above another structure of this formula, one from the Materials Project in space group I4/mmm."], "on_the_method": {"known_error": "In our only tests with gaps over 1 eV in r²SCAN, on three oxides and TiCoSb, whose gaps reach 2.2 eV, it fell short of all 14 measured coefficients, typically by a third."}}, "run_times": {"this_property": ["r²SCAN single point, 2 runs (10 atoms): 6 s (48 k-points) and 16 s (6×6×6 k-mesh) on 4 vCPUs (AMD EPYC).", "r²SCAN single point with band energies, 3 runs (10 atoms, 48 k-points): from 7 s (bands at 48 k-points) to 12 s (bands at 98 k-points) on 4 vCPUs (AMD EPYC), summing to 26 s.", "r²SCAN+SOC single point with band energies, 3 runs (10 atoms, 48 k-points): from 25 s (bands at 68 k-points) to 63 s (bands at 304 k-points) on 16 vCPUs, summing to 2.4 min.", "BoltzTraP2, band interpolation and Boltzmann transport (10 atoms, 7 bands, 586 irreducible k-points): 8 s on 4 vCPUs (Intel Xeon).", "BoltzTraP2, band interpolation and search for valleys (10 atoms, 7 bands, 586 irreducible k-points): 5 s on 4 vCPUs (Intel Xeon).", "Together these used 42 vCPU-minutes."]}}